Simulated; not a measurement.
{"material": "amorphous Ba₀.₈Nb₀.₂O₁.₃ on GaN", "family": "amorphous insulators on GaN and silicon carbide", "design": {"channel": "GaN", "host": "Ba", "guest": "Nb", "share": 0.2, "nitrogen": 0}, "what": "one cell of amorphous Ba₀.₈Nb₀.₂O₁.₃", "formula": "Ba32Nb8O52", "method": "Quenched from the melt with the learned potential PET-MAD, which also gave the vibrations, and relaxed with its cell in r²SCAN (our DFT code). The gap with vibrations is from one snapshot, so its difference from the gap at rest is noisy. A gap is at Γ. It passes over one filled level for every 20 anions, and up to as many empty ones that are spread over fewer than ten atoms. Our DFT code is version 0.2.0, and VASP is version 6.6.1, in our patched build r10. PET-MAD gives forces in two ways, as the gradient of its energy and by a quicker direct prediction, which needn't agree with it. This cell was quenched with the gradient, and the glasses in the method's own check against measurements with the direct forces. The optical permittivity is from r²SCAN in VASP.", "check_against_measurements": {"summary": "Barriers for holes were compared with 18 photoemission values from three groups, mostly of simple oxides on GaN. A change of insulator within one group's values was 0.63 eV off, against 1.03 eV for predicting no change, but among the metal oxides alone it was hardly better than predicting no change. Barriers for electrons failed the same check (1.6 eV off, no better than no change), and oxynitrides, the interface's own dipole and the other properties are unchecked.", "properties": {"barrier for holes": {"bar": "missed, with an error in a change of 0.63 eV, where 0.5 was allowed and predicting no change gives 1.03", "least_change_taken_as_resolved": "0.65 eV"}}, "failed": {"barrier for electrons": "an error in a change of 1.63 eV, against a bar of 0.50 and 1.60 for predicting no change"}}, "known_limit": "Against 12 measured cases on GaN and SiC, ten of this method's conduction edges were within about 0.8 eV, as often high as low. MgO's was about 3 eV too low, and that of an oxide of Al and Ti 1.5 eV too high. So a change in the barrier for electrons between insulators was no better than predicting none.", "caveats": ["By our own rule, a cell is partly crystallised if its cations' strongest Bragg peak is over half a perfect crystal's. Glassy ones have 0.15 to 0.4 of it, and some lie between.", "The hybrid's gaps of these glasses can miss those of real films by about 2 eV either way. Silica's is 9.9 eV against a measured 8.9 (Afanas'ev and Stesmans, 2000), and MgO's barriers on GaN are 2.3 eV for holes and 0.1 for electrons, against a measured 1.2 and 2.8 (Supardan and colleagues, 2019)."], "quench_ps": 13.8, "partly_crystallised": false, "density_g_cm3": 4.613, "optical_permittivity_zz": 3.284, "gap_ev": {"r2scan": 2.746, "hse06": 3.615, "dielectric_dependent_pbe0": 4.773, "dielectric_dependent_pbe0_with_vibrations": 4.708}, "cations": {"Ba": {"anions_around": 5.344, "median_bond_angstrom": 2.69}, "Nb": {"anions_around": 4.25, "median_bond_angstrom": 1.863}}, "largest_force_left_ev_angstrom": 0.041, "structure_from_learned_potential": {"lattice_angstrom": [[12.918, 0.0, 0.0], [0.0, 12.918, 0.0], [0.0, 0.0, 12.918]], "sites_fractional": [["O", 0.3947, 0.8412, 0.6112], ["Nb", 0.5118, 0.6737, 0.3899], ["Nb", 0.7513, 0.8262, 0.8094], ["Ba", 0.8348, 0.2009, 0.2341], ["O", 0.3697, 0.6521, 0.3974], ["Ba", 0.9731, 0.6903, 0.0397], ["Ba", 0.252, 0.4981, 0.7881], ["Ba", 0.408, 0.4565, 0.0717], ["O", 0.8617, 0.7907, 0.9105], ["Nb", 0.2655, 0.7153, 0.9982], ["O", 0.1111, 0.6541, 0.4073], ["O", 0.6016, 0.4538, 0.0106], ["O", 0.6643, 0.8861, 0.695], ["Ba", 0.7352, 0.3371, 0.6614], ["Ba", 0.5713, 0.1298, 0.2377], ["O", 0.3705, 0.7241, 0.8995], ["O", 0.8977, 0.8106, 0.1754], ["O", 0.8714, 0.4344, 0.7896], ["O", 0.4324, 0.9963, 0.8862], ["Ba", 0.8598, 0.2394, 0.8741], ["Ba", 0.4949, 0.8744, 0.0056], ["O", 0.5674, 0.5702, 0.3065], ["O", 0.0009, 0.332, 0.1657], ["Nb", 0.0929, 0.1213, 0.9302], ["O", 0.4783, 0.0939, 0.6506], ["O", 0.7476, 0.0312, 0.2134], ["O", 0.238, 0.0993, 0.5508], ["Ba", 0.0077, 0.8054, 0.3425], ["O", 0.6714, 0.3506, 0.8491], ["O", 0.8526, 0.5055, 0.0776], ["Ba", 0.422, 0.1917, 0.5067], ["O", 0.8629, 0.4579, 0.3022], ["O", 0.2995, 0.3418, 0.6581], ["O", 0.522, 0.2879, 0.1028], ["O", 0.4707, 0.0499, 0.3879], ["Ba", 0.6709, 0.4443, 0.4449], ["Ba", 0.3221, 0.9863, 0.7291], ["O", 0.6845, 0.9084, 0.9125], ["O", 0.0162, 0.074, 0.5013], ["O", 0.255, 0.4009, 0.1876], ["Ba", 0.1303, 0.2678, 0.617], ["Nb", 0.9409, 0.4627, 0.1839], ["O", 0.8385, 0.8363, 0.4472], ["O", 0.1762, 0.1684, 0.0376], ["Ba", 0.8347, 0.95, 0.0487], ["Ba", 0.8426, 0.006, 0.5897], ["Ba", 0.739, 0.536, 0.902], ["O", 0.7899, 0.1567, 0.7105], ["O", 0.9602, 0.0857, 0.975], ["Ba", 0.7941, 0.6936, 0.5842], ["Ba", 0.4853, 0.7067, 0.7129], ["Ba", 0.1511, 0.382, 0.0097], ["O", 0.8204, 0.4969, 0.5554], ["Ba", 0.381, 0.1423, 0.01], ["Ba", 0.2404, 0.7307, 0.5435], ["Ba", 0.0394, 0.8366, 0.7907], ["O", 0.1308, 0.9003, 0.6115], ["O", 0.6948, 0.6933, 0.7875], ["Ba", 0.3572, 0.4565, 0.518], ["O", 0.0759, 0.4597, 0.6633], ["Ba", 0.6736, 0.4431, 0.192], ["Ba", 0.2274, 0.5874, 0.2565], ["Nb", 0.6166, 0.3029, 0.9864], ["Ba", 0.4591, 0.3057, 0.7577], ["Ba", 0.5402, 0.9292, 0.5313], ["Ba", 0.0089, 0.4979, 0.4643], ["Ba", 0.1722, 0.2663, 0.2791], ["O", 0.1475, 0.0195, 0.8464], ["O", 0.5811, 0.6611, 0.5151], ["O", 0.959, 0.6529, 0.7062], ["Ba", 0.364, 0.9193, 0.283], ["O", 0.5442, 0.2007, 0.9134], ["O", 0.5412, 0.3632, 0.5704], ["Ba", 0.6093, 0.0594, 0.791], ["O", 0.2399, 0.5772, 0.025], ["O", 0.4452, 0.0085, 0.1374], ["O", 0.5358, 0.8055, 0.3392], ["O", 0.1727, 0.936, 0.3858], ["Ba", 0.7365, 0.853, 0.2888], ["O", 0.1406, 0.7742, 0.9576], ["O", 0.74, 0.2592, 0.0485], ["O", 0.0401, 0.5644, 0.1905], ["O", 0.0574, 0.5334, 0.8756], ["Nb", 0.1398, 0.0026, 0.5097], ["O", 0.0671, 0.2409, 0.8547], ["O", 0.3382, 0.3719, 0.9178], ["Nb", 0.9833, 0.5202, 0.7543], ["O", 0.6888, 0.2916, 0.31], ["O", 0.3152, 0.7661, 0.1234], ["O", 0.8636, 0.8686, 0.7204], ["O", 0.157, 0.3606, 0.4402], ["O", 0.3398, 0.5932, 0.6489]]}, "structure_after_r2scan": {"lattice_angstrom": [[12.877, -0.298, 0.278], [-0.298, 12.712, -0.49], [0.278, -0.49, 13.159]], "sites_fractional": [["O", 0.3957, 0.8414, 0.6108], ["Nb", 0.5098, 0.6641, 0.3902], ["Nb", 0.7474, 0.8188, 0.8032], ["Ba", 0.8508, 0.2131, 0.1752], ["O", 0.3668, 0.6419, 0.4036], ["Ba", 0.9682, 0.6798, 0.0311], ["Ba", 0.2449, 0.5001, 0.7908], ["Ba", 0.4108, 0.4733, 0.0732], ["O", 0.8348, 0.7511, 0.9026], ["Nb", 0.2582, 0.7203, 0.0046], ["O", 0.1063, 0.6304, 0.4081], ["O", 0.6026, 0.466, 0.0084], ["O", 0.6751, 0.8807, 0.6921], ["Ba", 0.7293, 0.3285, 0.6532], ["Ba", 0.5835, 0.1399, 0.2317], ["O", 0.3598, 0.72, 0.8996], ["O", 0.8827, 0.8055, 0.1706], ["O", 0.8696, 0.4512, 0.7875], ["O", 0.4308, 0.9892, 0.8893], ["Ba", 0.862, 0.2562, 0.8631], ["Ba", 0.4906, 0.8755, 0.0049], ["O", 0.5555, 0.5539, 0.3035], ["O", 0.0028, 0.373, 0.2528], ["Nb", 0.0805, 0.1242, 0.9384], ["O", 0.4862, 0.0943, 0.6596], ["O", 0.7526, 0.0383, 0.1927], ["O", 0.2519, 0.0802, 0.5577], ["Ba", 0.9968, 0.7746, 0.3373], ["O", 0.6622, 0.3519, 0.8415], ["O", 0.8788, 0.4766, 0.0963], ["Ba", 0.4319, 0.1818, 0.5132], ["O", 0.8523, 0.5478, 0.317], ["O", 0.3006, 0.338, 0.6632], ["O", 0.519, 0.3002, 0.1008], ["O", 0.5022, 0.0446, 0.3875], ["Ba", 0.6732, 0.4376, 0.4346], ["Ba", 0.3216, 0.9868, 0.7343], ["O", 0.6807, 0.9027, 0.909], ["O", 0.0327, 0.06, 0.5169], ["O", 0.2541, 0.4077, 0.1825], ["Ba", 0.1346, 0.2532, 0.6151], ["Nb", 0.9459, 0.4986, 0.2182], ["O", 0.836, 0.836, 0.4493], ["O", 0.1614, 0.1743, 0.0475], ["Ba", 0.8346, 0.9344, 0.0409], ["Ba", 0.8545, 0.992, 0.6027], ["Ba", 0.7284, 0.5537, 0.8867], ["O", 0.7937, 0.1565, 0.7104], ["O", 0.943, 0.1044, 0.9874], ["Ba", 0.7906, 0.681, 0.5665], ["Ba", 0.4798, 0.7111, 0.7087], ["Ba", 0.1567, 0.3838, 0.0157], ["O", 0.8219, 0.4741, 0.5509], ["Ba", 0.3737, 0.1407, 0.0204], ["Ba", 0.2327, 0.7178, 0.5462], ["Ba", 0.0437, 0.8155, 0.7949], ["O", 0.1337, 0.8904, 0.6246], ["O", 0.6836, 0.6842, 0.7618], ["Ba", 0.3554, 0.4464, 0.519], ["O", 0.0735, 0.448, 0.6614], ["Ba", 0.6839, 0.4573, 0.1808], ["Ba", 0.2294, 0.5979, 0.2572], ["Nb", 0.6083, 0.3105, 0.978], ["Ba", 0.455, 0.3071, 0.7601], ["Ba", 0.5501, 0.9274, 0.5345], ["Ba", 0.0122, 0.4707, 0.4681], ["Ba", 0.174, 0.2698, 0.2762], ["O", 0.132, 0.0119, 0.8593], ["O", 0.5778, 0.6538, 0.5102], ["O", 0.9639, 0.6508, 0.6622], ["Ba", 0.3778, 0.9152, 0.289], ["O", 0.5229, 0.2082, 0.9088], ["O", 0.5473, 0.3522, 0.5625], ["Ba", 0.6116, 0.0593, 0.7981], ["O", 0.2221, 0.5814, 0.0248], ["O", 0.4413, 0.0165, 0.1418], ["O", 0.5402, 0.795, 0.34], ["O", 0.1798, 0.9017, 0.3985], ["Ba", 0.7393, 0.8721, 0.2944], ["O", 0.1381, 0.7867, 0.9785], ["O", 0.73, 0.259, 0.0237], ["O", 0.0424, 0.6059, 0.1913], ["O", 0.0551, 0.591, 0.8426], ["Nb", 0.1483, 0.9813, 0.5199], ["O", 0.0724, 0.2407, 0.8629], ["O", 0.333, 0.3826, 0.9221], ["Nb", 0.9805, 0.5337, 0.734], ["O", 0.7151, 0.3061, 0.28], ["O", 0.3221, 0.7687, 0.1251], ["O", 0.8735, 0.8742, 0.7444], ["O", 0.1823, 0.3428, 0.4496], ["O", 0.3291, 0.5924, 0.6517]]}, "run_times": ["r²SCAN and HSE06 on the channel's crystal in our DFT code (4 atoms): 11 s on 16 vCPUs (Intel Xeon).", "melt and quench of the insulator on the channel with PET-MAD, 10 runs (269 atoms): 1,080 to 2,506 s each on 16 vCPUs (AMD EPYC).", "r²SCAN relaxation of the stack in our DFT code, 10 runs (359 atoms): 585 to 1,638 s each on 16 vCPUs (Intel Xeon).", "melt, quench and vibrations of the glass with PET-MAD, on its energy's gradient, 6 runs (92 atoms): 3,452 to 3,531 s each on 4 vCPUs (AMD EPYC).", "r²SCAN relaxation of the glass in our DFT code, 6 runs (92 atoms): 336 to 816 s each on 16 vCPUs (AMD EPYC).", "levels of the glass in our DFT code, once with HSE06 and twice with dielectric-dependent PBE0, 6 runs (92 atoms): 296 to 708 s each on 16 vCPUs (AMD EPYC, Intel Xeon)."]}